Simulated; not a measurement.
{"material": "amorphous Ga₀.₇Ta₀.₃O₁.₅₄N₀.₁₇ on SiGe", "family": "amorphous insulators on silicon, germanium and other cubic channels", "design": {"channel": "SiGe", "host": "Ga", "guest": "Ta", "share": 0.3, "nitrogen": 0.1}, "what": "band alignment of amorphous Ga₀.₇Ta₀.₃O₁.₅₄N₀.₁₇ and SiGe(001), as the mean of 10 stacks", "method": "A stack is periodic, with two abrupt interfaces on SiGe(001), and has no native oxide, interlayer, hydrogen or fixed charge. The insulator has just enough extra anions to take the electrons of the faces' cut bonds. The channel is an unstrained, ordered cell of eight atoms, and not a random alloy. The insulator was melted and quenched between the faces by the learned potential PET-MAD, with every mass set to 25 u, under restraints that keep the channel whole, its back bonds free of anions, the anions apart and the film unpolarised. Then r²SCAN relaxed it for up to about eight steps at one k-point, with the channel's inner planes held, and lined up the two sides by the potentials at their atoms. The insulator's edges are medians over 6 cells of the glass alone, which PET-MAD quenched and r²SCAN relaxed. They are from PBE0 with 1/ε∞ of exact exchange, in one snapshot of PET-MAD's zero-point and 300 K vibrations. The channel's edges are HSE06's at r²SCAN's lattice, with the valence edge raised as spin–orbit coupling raises r²SCAN's. The code is our DFT code, but for the channel's lattice and spin–orbit shift and the glass's ε∞, which are VASP's. The optical permittivity is from r²SCAN in VASP.", "check_against_measurements": {"summary": "This method failed its check, against internal photoemission from one group on 12 channels and photoemission from seven groups on silicon. Between channels, a change in the insulator's conduction edge over the channel's valence edge was 0.68 eV off (root mean square), where 0.5 was allowed and predicting no change gives 0.70. A change of insulator was 0.69 eV off for electrons, against 0.64, and 0.87 for holes, against 0.92. Without silica, both were about twice as far off as predicting no change. Against internal photoemission, the conduction edges of insulators other than silica lay 0.5 eV too low on silicon, on average, and 0.5 eV too high on germanium. Barriers for holes were 0.7 eV too high on average, and Al₂O₃'s and HfO₂'s on silicon 0.9 to 2.3 eV too high. Nine of the alloy channels weren't compared, SiGe among them. The channel's gap, which the barrier for electrons subtracts, is unchecked, as are the density, the permittivity and the bonds.", "properties": {}}, "caveats": ["The potential feels no long-range field, and it sets where the ions near the interface end up, and so the interface's dipole. Melting eight pairs again in r²SCAN moved their mean barriers by up to 0.7 eV, and the standard errors leave that out.", "A stack has a gap if r²SCAN gives it over 0.3 eV at its one k-point. The others are averaged in, and the mean is unsound if they are the majority.", "By our own rule, a cell is partly crystallised if its cations' strongest Bragg peak is over half a perfect crystal's. Glassy ones have 0.15 to 0.4 of it, and some lie between.", "The hybrid's gaps of these glasses can miss those of real films by about 2 eV either way. Silica's is 9.9 eV against a measured 8.9 (Afanas'ev and Stesmans, 2000)."], "percent_of_stacks_with_a_gap": 60.0, "channel_gap_ev": 0.881, "values": {"electron_barrier_ev": 0.481, "hole_barrier_ev": 3.615, "insulator_gap_ev": 4.976, "density_g_cm3": 5.856, "optical_permittivity": 3.719}, "standard_errors_of_sampling": {"electron_barrier_ev": 0.177, "hole_barrier_ev": 0.187, "insulator_gap_ev": 0.101, "density_g_cm3": 0.093, "optical_permittivity": 0.043}, "standard_deviation_between_stacks_ev": 0.54, "with_the_glass_edges_from": {"r2scan": {"electron_barrier_ev": -0.203, "hole_barrier_ev": 2.535}, "hse06": {"electron_barrier_ev": 0.175, "hole_barrier_ev": 3.181}, "dielectric_dependent_pbe0_at_rest": {"electron_barrier_ev": 0.579, "hole_barrier_ev": 3.668}}, "partly_crystallised_but_counted_with_the_rest": {"stacks": "0 of 10", "cells_of_the_glass": "0 of 6"}, "definitions": "The barrier for holes is the channel's valence edge less the insulator's, and that for electrons is the insulator's conduction edge less the channel's. By our own rule, the glass's valence edge passes over one filled level for every 20 anions, which in oxides usually puts it 0.2 to 0.7 eV under the highest, and with nitrogen can put it further. Its conduction edge passes over up to as many empty levels that are spread over fewer than ten atoms.", "run_times": ["r²SCAN and HSE06 on the channel's crystal in our DFT code (8 atoms): 40 s on 16 vCPUs (AMD EPYC).", "melt, quench and vibrations of the glass with PET-MAD, 6 runs (117 atoms): 1,691 to 1,988 s each on 4 vCPUs (AMD EPYC, Intel Xeon).", "r²SCAN relaxation of the glass in our DFT code, 6 runs (117 atoms): 135 to 713 s each on 16 vCPUs (AMD EPYC, Intel Xeon).", "levels of the glass in our DFT code, once with HSE06 and twice with dielectric-dependent PBE0, 6 runs (117 atoms): 462 to 620 s each on 16 vCPUs (AMD EPYC, Intel Xeon).", "melt and quench of the insulator on the channel with PET-MAD, 10 runs (239 atoms): 465 to 1,227 s each on 16 vCPUs (AMD EPYC, Intel Xeon).", "r²SCAN relaxation of the stack in our DFT code, 10 runs (239 atoms): 281 to 598 s each on 16 vCPUs (AMD EPYC, Intel Xeon)."]}